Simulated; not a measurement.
{"series": "Capture at the levels of Pd_Cd in zinc-blende CdTe", "what_changes": "the charge", "about": "These values are gathered from the members' own records, and the series may have further members that aren't given here. A pair of members is compared in the methods that have both. The methods disagree on it if two put it in opposite orders, each by more than any stated margin, and it's otherwise too close to tell if one is within that margin. Signs are counted likewise. A percentage is null where the mean size is within the margin. Agreement between methods doesn't show that they're right.", "quantities": [{"quantity": "the level above the valence band, in eV", "methods_and_checks": ["DFT, in supercells of 120 to 224 sites, with the screened hybrid HSE06, r²SCAN with 1/ε∞ of exact exchange (DD-r²SCAN), the middle-range hybrid HISS and plain r²SCAN. Each has its own band edges and its own curves, along the line between the two charges' minima. A small v is a vacancy. HSE06's levels passed their lab check, missing 55 measured ones, mostly in Si, Ge and GaN, by 0.13 eV on average (10% of the gap), while HISS's and r²SCAN's failed it. HSE06's differences within a host missed by 0.14 eV, nearly their own mean size, its only three in oxides were about 0.4 eV too shallow, and no gate oxide or silicon nitride was checked."], "members": [{"member": "(+1/0)", "HSE06": 0.15, "DD-r²SCAN": 0.27, "HISS": 0.14, "r²SCAN": 0.12}, {"member": "(0/-1)", "HSE06": 0.75, "HISS": 0.75, "r²SCAN": 0.66}]}, {"quantity": "the mean of the two charges' relaxation energies, in eV", "methods_and_checks": ["DFT, in supercells of 120 to 224 sites, with the screened hybrid HSE06, r²SCAN with 1/ε∞ of exact exchange (DD-r²SCAN), the middle-range hybrid HISS and plain r²SCAN. Each has its own band edges and its own curves, along the line between the two charges' minima. A small v is a vacancy. These missed their lab check: 20 in HSE06, mostly in GaN, were too large by 0.17 eV on average (53% of their mean), as an offset and not a factor, though changes within a host were good to 28%."], "members": [{"member": "(+1/0)", "HSE06": 0.2, "DD-r²SCAN": 0.21, "HISS": 0.22, "r²SCAN": 0.16}, {"member": "(0/-1)", "HSE06": 0.19, "DD-r²SCAN": 0.2, "HISS": 0.22, "r²SCAN": 0.16}], "agreement": {"margin": 0.03, "all methods": {"on_each_member's_sign": {"agree": 2, "disagree": 0}, "on_each_pair's_order": {"agree": 0, "disagree": 0}}, "DD-r²SCAN against HSE06": {"on_each_member's_sign": {"agree": 2, "disagree": 0}, "on_each_pair's_order": {"agree": 0, "disagree": 0}, "mean_difference": 0.01, "mean_absolute_difference_as_percent_of_the_mean_size": 5.1, "mean_absolute_difference_in_changes_between_members_as_percent_of_their_mean_size": null}, "HISS against HSE06": {"on_each_member's_sign": {"agree": 2, "disagree": 0}, "on_each_pair's_order": {"agree": 0, "disagree": 0}, "mean_difference": 0.025, "mean_absolute_difference_as_percent_of_the_mean_size": 12.8, "mean_absolute_difference_in_changes_between_members_as_percent_of_their_mean_size": null}, "r²SCAN against HSE06": {"on_each_member's_sign": {"agree": 2, "disagree": 0}, "on_each_pair's_order": {"agree": 0, "disagree": 0}, "mean_difference": -0.035, "mean_absolute_difference_as_percent_of_the_mean_size": 17.9, "mean_absolute_difference_in_changes_between_members_as_percent_of_their_mean_size": null}}}, {"quantity": "the classical barrier to capturing an electron, in eV, where the level is in the gap and the curves give one under 2.5", "methods_and_checks": ["DFT, in supercells of 120 to 224 sites, with the screened hybrid HSE06, r²SCAN with 1/ε∞ of exact exchange (DD-r²SCAN), the middle-range hybrid HISS and plain r²SCAN. Each has its own band edges and its own curves, along the line between the two charges' minima. A small v is a vacancy. These missed their lab check: half of 16 in HSE06 were 0.12 to 2.3 eV where the measured activation energy is under 0.09, so a high one doesn't show that the real capture is slow."], "members": [{"member": "(+1/0)", "note": "HSE06's, HISS's and r²SCAN's rest on an extended curve."}, {"member": "(0/-1)", "note": "HSE06's, DD-r²SCAN's, HISS's and r²SCAN's rest on an extended curve.", "r²SCAN": 0.19}]}, {"quantity": "the classical barrier to capturing a hole, in eV, where the level is in the gap and the curves give one under 2.5", "methods_and_checks": ["DFT, in supercells of 120 to 224 sites, with the screened hybrid HSE06, r²SCAN with 1/ε∞ of exact exchange (DD-r²SCAN), the middle-range hybrid HISS and plain r²SCAN. Each has its own band edges and its own curves, along the line between the two charges' minima. A small v is a vacancy. These missed their lab check: half of 16 in HSE06 were 0.12 to 2.3 eV where the measured activation energy is under 0.09, so a high one doesn't show that the real capture is slow."], "members": [{"member": "(+1/0)", "note": "DD-r²SCAN's rests on an extended curve.", "HSE06": 0.0, "DD-r²SCAN": 0.01, "HISS": 0.01, "r²SCAN": 0.0}, {"member": "(0/-1)", "note": "HSE06's, DD-r²SCAN's, HISS's and r²SCAN's rest on an extended curve."}]}]}